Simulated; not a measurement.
{"formula": "Sr4GaSn3", "space_group": "Pmm2", "property": "Bader charges", "method": {"name": "r²SCAN, with Bader's analysis of the density", "program": "our DFT code", "known_error": "In our tests on over 100 crystals, our DFT code's and VASP's mean charges of an element differed by 0.01 e in the median, and by about 0.3 e at most, in perchlorates, where our DFT code's match a calculation with all the electrons."}, "notes": ["Sites are numbered by element in the order of the structure's list, and are given only where an element's atoms differ by 0.05 e or more.", "A Bader charge is not an oxidation state: in a salt it's usually smaller, and in an alloy it also counts how the atoms share the space.", "Our own script averages the atoms' charges, and gives any maximum of the density on a bond between two like atoms of a non-metal or metalloid to those atoms.", "Electrons between the atoms, as in an electride, count as an atom's unless the density has a maximum there.", "The values leave out spin–orbit coupling."], "values": {"mean_charges_e": {"Sr": 1.34, "Ga": -1.22, "Sn": -1.37}, "charges_of_unlike_sites_e": {"Sn1": -1.29, "Sn2": -1.54, "Sn3": -1.3}, "mean_basin_volumes_Å3": {"Sr": 22.8, "Ga": 40.7, "Sn": 46.8}}, "structure": {"cell": {"a": 4.531, "b": 4.996, "c": 12.02}, "sites": [["Sr", "1a", 0, 0, 0], ["Sr", "1b", 0, 0.5, 0.4898], ["Sr", "1c", 0.5, 0, 0.7189], ["Sr", "1d", 0.5, 0.5, 0.2235], ["Ga", "1a", 0, 0, 0.2833], ["Sn", "1b", 0, 0.5, 0.7807], ["Sn", "1c", 0.5, 0, 0.4268], ["Sn", "1d", 0.5, 0.5, 0.9354]], "relaxed_in": "r²SCAN", "starting_structure": "a calculated one from the Materials Project"}, "ground_state": {"method": "r²SCAN", "program": "our DFT code", "energy_above_hull_meV_per_atom": 15, "magnetic_order": "none"}, "run_times": {"this_property": ["Our DFT code, r²SCAN single point with Bader charges (8 atoms, 336 k-points): 46 s on 4 vCPUs (AMD EPYC)."]}}